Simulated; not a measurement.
{"material": "Fm-3m ThSe(100) on P6₂22 TaGe₂(0001)", "family": "joints between two conductors", "design": {"substrate": "TaGe2", "film": "ThSe", "fit": 1}, "method": "One abrupt interface between two stoichiometric slabs in vacuum, at 0 K, with the film strained to the substrate. Each crystal was relaxed beforehand in r²SCAN+rVV10 in VASP. The learned potential PET-MAD ranked its faces and endings, and with D3 chose the arrangement, and but for a ferromagnet set the film's thinning and inner displacements and each slab's far face, which DFT holds as they are. r²SCAN+rVV10 in our DFT code (PAW, 480 eV, dipole correction) relaxed up to 6 Å on each side of the interface, and the same atoms of each slab alone, for up to three pairs of endings. The values are those of the pair with the highest work of separation less what its two cuts cost in the potential.", "check_against_measurements": {"summary": "The works were compared with published values for 30 pairs. The 6 pairs of solid elements, whose values rest on estimated surface energies, were 0.27 J/m² off (root mean square), but the 24 of a metal on a carbide, nitride or boride, mostly measured as liquid drops and then raised by 28% (the median by which the solid metals' calculated surface energies exceed their liquids' measured surface tensions), were 1.3 J/m² too high on average, and their differences hardly beat predicting none (1.15 against 1.26 J/m²). The work functions of 41 faces, nearly all of elements, were 0.31 eV off, and 0.11 eV too low on average. Works between other compounds, and the distance, are unchecked. About a fifth of the library was added after this comparison: most of its magnets, ordered alloys and semimetals, every crystal of over 24 atoms, and those with Pr, Nd or a noble gas.", "properties": {"work of separation": {"bar": "missed, with an error in a change of 1.18 J/m², against a bar of 0.45 and 1.44 for predicting no change", "least_change_taken_as_resolved": "1.45 J/m²"}, "contact potential": {"bar": "missed, with an error in a change of 0.41 eV, against a bar of 0.30 and 0.82 for predicting no change", "least_change_taken_as_resolved": "0.45 eV"}}}, "warnings": ["Nothing tests whether the two crystals would react, or whether this interface could be grown. Other faces, endings or oxygen contents can give very different values."], "substrate": {"formula": "TaGe2", "space_group": "P6_222", "lattice_lengths_A": [4.948, 4.948, 6.731], "face": "(0001)", "cells_in_the_ending": 1, "outer_planes_before_relaxing": "TaGe₂, TaGe₂ at 2.2 Å", "bare_work_function_eV": 4.52}, "film": {"formula": "ThSe", "space_group": "Fm-3m", "lattice_lengths_A": [5.926, 5.926, 5.926], "face": "(100)", "cells_in_the_ending": 1, "outer_planes_before_relaxing": "ThSe, ThSe at 3.0 Å", "bare_work_function_eV": 2.65}, "fit": "6 cells of ThSe(100) on 5 of TaGe₂(0001), with [01-1] along [1-100], in 106.0 Å² and 138 atoms; the film is strained by +2.3% and −1.6% in the plane and +0.1% along its normal", "values": {"work_of_separation_J_per_m2": 2.17, "shortest_distance_across_A": 2.76, "contact_potential_eV": -1.87}, "standard_errors": {}, "definitions": {"work_of_separation_J_per_m2": "The energy to part the interface into two relaxed slabs, with the film still strained.", "shortest_distance_across_A": "The shortest distance between an atom of the substrate and one of the film.", "contact_potential_eV": "The film's work function less the substrate's, on the bare faces that join."}, "search": ["the learned potential PET-MAD, with D3's dispersion, relaxed 32 placings, and has a work of separation of 2.09 J/m² for this one", "TaGe₂ ends, before relaxing and in one cell of its face, in TaGe₂, TaGe₂ at 2.2 Å", "ThSe ends, before relaxing and in one cell of its face, in ThSe, ThSe at 3.0 Å"], "other_endings": [], "bonding": "shortest distance across 2.76 Å (Se–Ta, the film's atom first); contacts within 1.17 times their covalent radii and 0.7 Å of both atoms' shortest: Se–Ta 3.8 per nm² at 2.76–2.92 Å, Th–Ge 13.2 per nm² at 2.84–3.43 Å, Th–Ta 1.9 per nm² at 3.34–3.35 Å", "structure": {"cell_A": [[0.0, 8.57, 0.0], [-12.37, -4.285, 0.0], [0.0, 0.0, 38.4]], "symbols": "Ta Ge Ge Ta Ge Ge Ta Ge Ge Ta Ge Ge Ta Ge Ge Ta Ge Ge Ta Ge Ge Ta Ge Ge Ta Ge Ge Ta Ge Ge Ta Ge Ge Ta Ge Ge Ta Ge Ge Ta Ge Ge Ta Ge Ge Ta Ge Ge Ta Ge Ge Ta Ge Ge Ta Ge Ge Ta Ge Ge Ta Ge Ge Ta Ge Ge Ta Ge Ge Ta Ge Ge Ta Ge Ge Ta Ge Ge Ta Ge Ge Ta Ge Ge Ta Ge Ge Ta Ge Ge Th Se Th Se Th Se Th Se Th Se Th Se Th Se Th Se Th Se Th Se Th Se Th Se Th Se Th Se Th Se Th Se Th Se Th Se Th Se Th Se Th Se Th Se Th Se Th Se", "substrate_atoms": 90, "positions_from_the_learned_potential_A": [[-8.65, 2.14, 7.76], [-11.09, 3.58, 7.51], [-6.21, 0.72, 7.51], [-11.13, 2.14, 9.85], [-8.64, 3.62, 9.84], [-8.68, 0.67, 9.84], [-9.9, 4.29, 12.07], [-7.42, 2.88, 12.07], [-9.9, 1.4, 12.07], [-8.66, 2.14, 14.33], [-11.15, 3.6, 14.31], [-6.17, 0.7, 14.29], [-11.13, 2.14, 16.5], [-8.59, 3.58, 16.62], [-8.68, 0.71, 16.59], [-9.92, 4.3, 18.77], [-7.31, 2.88, 18.96], [-9.92, 1.46, 18.77], [-3.7, 2.14, 7.76], [-6.15, 3.58, 7.51], [-1.26, 0.72, 7.51], [-6.18, 2.14, 9.85], [-3.69, 3.62, 9.84], [-3.73, 0.67, 9.84], [-4.95, 4.29, 12.07], [-2.47, 2.88, 12.07], [-4.95, 1.4, 12.07], [-3.71, 2.13, 14.3], [-6.2, 3.61, 14.3], [-1.21, 0.7, 14.32], [-6.21, 2.16, 16.47], [-3.63, 3.56, 16.54], [-3.69, 0.7, 16.53], [-4.95, 4.29, 18.62], [-2.48, 2.89, 18.99], [-4.97, 1.43, 18.62], [-6.18, 6.43, 7.76], [-8.62, -0.7, 7.51], [-3.74, 5.0, 7.51], [-8.66, -2.14, 9.85], [-6.16, -0.67, 9.84], [-6.2, 4.95, 9.84], [-7.42, -0.0, 12.07], [-4.95, -1.4, 12.07], [-7.42, 5.69, 12.07], [-6.18, -2.13, 14.3], [-8.68, -0.7, 14.32], [-3.7, 4.96, 14.3], [-8.64, -2.14, 16.54], [-6.2, -0.69, 16.53], [-6.25, 5.01, 16.53], [-7.39, -0.01, 18.79], [-4.93, -1.43, 18.62], [-7.42, 5.68, 18.98], [-11.13, -2.14, 7.76], [-1.2, 3.58, 7.51], [-8.69, 5.0, 7.51], [-1.24, 2.14, 9.85], [-11.11, -0.67, 9.84], [-11.15, -3.62, 9.84], [0.0, 4.29, 12.07], [-9.9, -1.4, 12.07], [0.0, 1.4, 12.07], [-11.13, -2.14, 14.33], [-1.24, 3.6, 14.33], [-8.66, 4.97, 14.34], [-1.25, 2.15, 16.54], [-11.1, -0.7, 16.58], [-11.16, -3.58, 16.58], [-12.35, -0.02, 18.76], [-9.85, -1.46, 18.8], [-0.04, 1.46, 18.8], [-1.23, 6.43, 7.76], [-3.67, -0.7, 7.51], [-11.16, 0.72, 7.51], [-3.71, 6.43, 9.85], [-1.22, 7.9, 9.84], [-1.25, 4.95, 9.84], [-2.47, -0.0, 12.07], [0.0, 7.17, 12.07], [-2.47, 5.69, 12.07], [-1.23, 6.43, 14.33], [-3.73, -0.7, 14.29], [-11.12, 0.69, 14.31], [-3.68, 6.42, 16.47], [-1.21, 7.86, 16.59], [-1.29, 4.99, 16.61], [-2.5, 0.01, 18.79], [-12.34, 2.82, 18.76], [-2.58, 5.69, 18.96], [-11.13, -0.06, 30.3], [-9.07, -2.21, 30.89], [-9.07, -2.13, 27.8], [-11.14, 0.02, 27.45], [-10.94, 0.05, 24.4], [-9.12, -2.29, 24.71], [-8.99, -2.0, 21.63], [-11.37, -0.03, 21.41], [-11.13, 4.22, 30.3], [-9.07, 2.08, 30.89], [-9.07, 2.16, 27.8], [-11.14, 4.3, 27.45], [-11.35, 4.32, 24.39], [-9.08, 2.36, 24.65], [-9.04, 2.01, 21.5], [-10.9, 4.33, 21.41], [-2.89, 4.22, 30.3], [-0.82, 2.08, 30.89], [-0.83, 2.16, 27.8], [-2.89, 4.3, 27.45], [-3.13, 4.31, 24.69], [-0.81, 2.38, 24.72], [-0.91, 2.02, 21.64], [-2.75, 4.37, 21.93], [-2.89, -0.06, 30.3], [-0.82, 6.36, 30.89], [-0.83, 6.44, 27.8], [-2.89, 0.02, 27.45], [-2.67, 0.07, 24.45], [-0.85, 6.29, 24.65], [-0.86, 6.58, 21.49], [-3.07, -0.04, 21.46], [-7.01, 4.22, 30.3], [-4.95, 2.08, 30.89], [-4.95, 2.16, 27.8], [-7.01, 4.3, 27.45], [-6.8, 4.36, 24.69], [-4.99, 1.99, 24.55], [-4.85, 2.39, 21.29], [-7.14, 4.21, 21.92], [-7.01, -0.06, 30.3], [-4.95, 6.36, 30.89], [-4.95, 6.44, 27.8], [-7.01, 0.02, 27.45], [-7.25, 0.01, 24.46], [-4.93, 6.66, 24.54], [-5.05, 6.2, 21.29], [-6.82, 0.06, 21.47]], "relaxed_positions_A": [[-8.65, 2.14, 7.76], [-11.09, 3.58, 7.51], [-6.21, 0.72, 7.51], [-11.13, 2.14, 9.85], [-8.64, 3.62, 9.84], [-8.68, 0.67, 9.84], [-9.9, 4.29, 12.07], [-7.42, 2.88, 12.07], [-9.9, 1.4, 12.07], [-8.66, 2.15, 14.34], [-11.16, 3.61, 14.33], [-6.16, 0.69, 14.32], [-11.13, 2.14, 16.53], [-8.6, 3.59, 16.64], [-8.7, 0.7, 16.62], [-9.91, 4.31, 18.79], [-7.31, 2.85, 19.03], [-9.94, 1.45, 18.83], [-3.7, 2.14, 7.76], [-6.15, 3.58, 7.51], [-1.26, 0.72, 7.51], [-6.18, 2.14, 9.85], [-3.69, 3.62, 9.84], [-3.73, 0.67, 9.84], [-4.95, 4.29, 12.07], [-2.47, 2.88, 12.07], [-4.95, 1.4, 12.07], [-3.72, 2.14, 14.33], [-6.21, 3.61, 14.33], [-1.21, 0.69, 14.34], [-6.21, 2.15, 16.52], [-3.65, 3.58, 16.58], [-3.71, 0.69, 16.58], [-4.95, 4.29, 18.69], [-2.47, 2.86, 19.04], [-4.97, 1.43, 18.71], [-6.18, 6.43, 7.76], [-8.62, -0.7, 7.51], [-3.74, 5.0, 7.51], [-8.66, -2.14, 9.85], [-6.16, -0.67, 9.84], [-6.2, 4.95, 9.84], [-7.42, 0.0, 12.07], [-4.95, -1.4, 12.07], [-7.42, 5.69, 12.07], [-6.18, -2.14, 14.33], [-8.69, -0.69, 14.34], [-3.68, 4.96, 14.32], [-8.65, -2.14, 16.57], [-6.19, -0.69, 16.58], [-6.25, 4.99, 16.58], [-7.41, -0.01, 18.83], [-4.93, -1.43, 18.71], [-7.42, 5.71, 19.04], [-11.13, -2.14, 7.76], [-1.2, 3.58, 7.51], [-8.69, 5.0, 7.51], [-1.24, 2.14, 9.85], [-11.11, -0.67, 9.84], [-11.15, -3.62, 9.84], [0.0, 4.29, 12.07], [-9.9, -1.4, 12.07], [0.0, 1.4, 12.07], [-11.13, -2.14, 14.34], [-1.25, 3.61, 14.35], [-8.64, 4.97, 14.35], [-1.25, 2.15, 16.57], [-11.1, -0.7, 16.6], [-11.17, -3.59, 16.6], [-12.35, -0.02, 18.79], [-9.87, -1.46, 18.88], [-0.03, 1.46, 18.88], [-1.23, 6.43, 7.76], [-3.67, -0.7, 7.51], [-11.16, 0.72, 7.51], [-3.71, 6.43, 9.85], [-1.22, 7.9, 9.84], [-1.25, 4.95, 9.84], [-2.47, 0.0, 12.07], [0.0, 7.17, 12.07], [-2.47, 5.69, 12.07], [-1.23, 6.43, 14.34], [-3.74, -0.69, 14.32], [-11.11, 0.68, 14.33], [-3.68, 6.42, 16.52], [-1.19, 7.87, 16.62], [-1.3, 4.99, 16.64], [-2.49, 0.01, 18.83], [-12.33, 2.84, 18.83], [-2.59, 5.72, 19.03], [-11.14, -0.1, 30.33], [-9.08, -2.25, 30.92], [-9.08, -2.16, 27.83], [-11.14, -0.02, 27.48], [-11.07, -0.01, 24.51], [-9.09, -2.21, 24.77], [-9.03, -2.09, 21.66], [-11.25, -0.02, 21.48], [-11.14, 4.18, 30.33], [-9.08, 2.04, 30.92], [-9.08, 2.12, 27.83], [-11.14, 4.26, 27.48], [-11.22, 4.31, 24.52], [-9.08, 2.22, 24.69], [-9.03, 2.1, 21.5], [-11.03, 4.32, 21.49], [-2.89, 4.18, 30.33], [-0.83, 2.04, 30.92], [-0.84, 2.12, 27.83], [-2.9, 4.26, 27.48], [-2.98, 4.28, 24.68], [-0.83, 2.23, 24.77], [-0.88, 2.1, 21.66], [-2.8, 4.33, 21.88], [-2.89, -0.1, 30.33], [-0.83, 6.32, 30.92], [-0.84, 6.41, 27.83], [-2.9, -0.02, 27.48], [-2.79, 0.02, 24.52], [-0.83, 6.36, 24.69], [-0.88, 6.48, 21.5], [-3.02, -0.02, 21.53], [-7.02, 4.18, 30.33], [-4.95, 2.04, 30.92], [-4.96, 2.12, 27.83], [-7.02, 4.26, 27.48], [-6.93, 4.32, 24.68], [-4.98, 2.07, 24.66], [-4.91, 2.34, 21.41], [-7.11, 4.25, 21.88], [-7.02, -0.1, 30.33], [-4.95, 6.32, 30.92], [-4.96, 6.41, 27.83], [-7.02, -0.02, 27.48], [-7.12, -0.01, 24.52], [-4.94, 6.52, 24.65], [-5.01, 6.24, 21.4], [-6.89, 0.03, 21.53]], "largest_force_eV_per_A": 0.064}, "run_times": ["structure search with the learned potential PET-MAD and D3 (138 atoms): 252 s on 16 vCPUs (AMD EPYC).", "r²SCAN+rVV10 relaxation of a slab in our DFT code, 3 runs (48 to 138 atoms): 57 to 602 s each on 16 vCPUs (AMD EPYC).", "r²SCAN+rVV10 single point of a slab in our DFT code (138 atoms): 201 s on 60 vCPUs (AMD EPYC).", "r²SCAN+rVV10 single point of a slab in our DFT code, 2 runs (48 to 90 atoms): 87 to 163 s each on 16 vCPUs (AMD EPYC)."]}